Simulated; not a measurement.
{"formula": "Zr5Sn3P", "space_group": "P6_3/mcm", "property": "vacancy", "of": {"defect": "Zr vacancy", "site": ["Zr", "4d", "1/3", "2/3", 0], "charge": 0}, "method": {"name": "r²SCAN supercell, relaxed in a fixed cell", "program": "dft", "known_error": "In 25 pure metals the vacancy's energy was 0.3 eV from the measured one on average and up to 1.1 eV off; no alloy or metallic compound was checked, and of magnetic compounds only two oxides, whose O vacancies were 0.3 and 0.9 eV too high."}, "notes": ["It is in a supercell of 54 atoms that repeats every 10.5 Å.", "In the compound the chemical potential of Zr is at most its element's, and wherever it is lower, the vacancy costs less by as much.", "An element's sites are numbered in the order in which the structure lists them.", "The values leave out spin–orbit coupling."], "values": {"formation_energy_with_its_atom_put_in_its_element_eV": 2.64, "the_same_with_no_atom_moved_eV": 2.84, "element_as": "ω-Zr (space group P6/mmm, lower in r²SCAN than its usual form)", "change_of_net_moment_muB": 0.0}, "structure": {"cell": {"a": 8.602, "c": 5.95}, "sites": [["Zr", "4d", "1/3", "2/3", 0], ["Zr", "6g", 0.25, 0, 0.25], ["Sn", "6g", 0.6004, 0, 0.25], ["P", "2b", 0, 0, 0]], "relaxed_in": "r²SCAN", "starting_structure": "a calculated one from the Materials Project"}, "ground_state": {"method": "r²SCAN", "program": "dft", "energy_above_hull_meV_per_atom": 0, "magnetic_order": "none"}, "notes_on_the_results": {"notes": ["Of the sites that DFT relaxed, the cheapest is Zr1.", "Relaxing moves the nearest atoms: 2 Zr by 0.09 Å inwards; 6 Sn by 0.07 Å inwards.", "A learned potential (PET-OMat) gave DFT its first guesses, and found no other low minimum by pushing the atoms around this vacancy. Also relaxed: Zr2, 0.61 eV higher (its largest move is Sn's 0.12 Å). That comparison is only on the relaxation's coarser k-points."]}, "run_times": {"this_property": ["The learned potential PET-OMat, relaxations of a supercell with a vacancy (53 atoms, 2 defect positions): 41 s on 16 vCPUs (AMD EPYC).", "r²SCAN relaxation in a fixed cell, 3 runs (3×3×3 k-mesh): from 37 s to 63 s (both of those: 53 atoms, 5 steps) on 16 vCPUs, summing to 2.7 min.", "r²SCAN single point, 8 runs: from 22 s (18 atoms, 384 k-points) to 1.9 min (53 atoms, 3×3×3 k-mesh, spin-polarised) on 16 vCPUs (AMD EPYC), summing to 7.8 min.", "r²SCAN single point (18 atoms, 81 k-points): 17 s on 4 vCPUs (AMD EPYC).", "Together these used 3.0 vCPU-hours.", "Its runs, timed or not, include those on the perfect crystal, but not any shared ones behind its element's energy."]}}